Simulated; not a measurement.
{"formula": "Sn3F8", "space_group": "P2_1/c", "property": "electronic permittivity and Born charges", "method": {"name": "HSE06 perturbation theory, with the ions held, on the structure from r²SCAN+rVV10", "program": "dft", "known_error": "In our tests of HSE06 on 19 crystals without moments, the electronic permittivity was typically 2% from the measured one, and at worst 35% too low."}, "notes": ["Those differ slightly, which adds to the error of any difference between the runs, and can by itself fail a check.", "The indices and the reflectance, at normal incidence, hold well below the gap and above the vibrations, and the polarisability is by Clausius and Mossotti's relation. A single permittivity is a mean over directions, and the single index and the reflectance follow from the mean electronic permittivity. The principal indices are listed lowest first, and the birefringence is their spread.", "Tensors have x along a and y in the plane of a and b, and a Born tensor is that of the atom at its site's listed position, with a row for each direction of the field. An element's sites are numbered in the structure's order.", "The structure's stability wasn't tested in HSE06.", "The values leave out spin–orbit coupling.", "The remaining notes are on the crystal's structure and ground state.", "The gap of a halide in r²SCAN+rVV10 is typically 25 to 35% too narrow, by our tests."], "caution": "Some of these results are doubtful; see the notes after them.", "structure": {"cell": {"a": 5.044, "b": 5.278, "c": 13.371, "beta": 112.07}, "sites": [["Sn", "2a", 0, 0, 0], ["Sn", "4e", 0.3165, 0.0501, 0.3326], ["F", "4e", 0.086, 0.1115, 0.753], ["F", "4e", 0.1114, 0.1813, 0.4458], ["F", "4e", 0.2696, 0.6917, 0.4551], ["F", "4e", 0.3052, 0.0408, 0.1441]], "relaxed_in": "r²SCAN+rVV10", "starting_structure": "a calculated one from the Materials Project"}, "values": {"electronic_permittivity": 2.85, "refractive_index": 1.69, "principal_refractive_indices": [1.655, 1.691, 1.719], "birefringence": 0.064, "reflectance_below_the_gap": 0.066, "electronic_polarisability_Å3_per_formula_unit": 15.0, "electronic_permittivity_tensor": [[2.75, 0, -0.06], [0, 2.86, 0], [-0.06, 0, 2.94]], "born_charges_e": [{"site": "Sn1", "mean": 4.21, "tensor": [[4.04, 0.24, -0.04], [-0.25, 4.21, -0.05], [0.01, -0.38, 4.4]]}, {"site": "Sn2", "mean": 3.11, "tensor": [[2.93, -0.08, -0.1], [0, 3.04, -0.05], [-0.12, -0.27, 3.37]]}, {"site": "F1", "mean": -1.39, "tensor": [[-1.43, -0.68, -0.6], [-1.0, -1.62, -0.83], [-0.72, -0.65, -1.13]]}, {"site": "F2", "mean": -1.3, "tensor": [[-1.38, 0.57, 0.47], [0.56, -1.25, -0.42], [0.62, -0.48, -1.27]]}, {"site": "F3", "mean": -1.23, "tensor": [[-1.2, -0.44, 0.17], [-0.56, -1.3, 0.26], [0.29, 0.28, -1.21]]}, {"site": "F4", "mean": -1.29, "tensor": [[-0.94, 0, 0.08], [0.02, -0.96, -0.14], [-0.09, -0.03, -1.96]]}]}, "ground_state": {"method": "r²SCAN+rVV10", "program": "dft", "energy_above_hull_meV_per_atom": 0, "magnetic_order": "none"}, "notes_on_the_results": {"notes": ["The field's k-mesh was a little too coarse. So HSE06's response is corrected by two thirds of the change that r²SCAN shows from that mesh to a converged one, since HSE06's electronic permittivity changed by about that share in our tests. Uncorrected, the mean electronic permittivity is 2.83.", "Light that passes straight through the layers has indices of 1.691 and 1.718, which differ by 0.027."]}, "run_times": {"this_property": ["HSE06 single point (22 atoms, 8 k-points): 21 s on 16 vCPUs (AMD EPYC).", "HSE06 DFPT permittivity and Born charges with their ground state (22 atoms, 8 k-points): 6.8 min on 16 vCPUs (AMD EPYC).", "r²SCAN DFPT permittivity and Born charges with their ground state (22 atoms, 8 k-points): 45 s on 16 vCPUs (AMD EPYC).", "r²SCAN DFPT permittivity and Born charges with their ground state (22 atoms, 32 k-points, further k-points of its own for the field's response): 28 s on 16 vCPUs (AMD EPYC).", "Together these used 2.2 vCPU-hours."]}}